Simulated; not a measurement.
{"formula": "BiSiTe3", "space_group": "P-31m", "property": "point defect", "of": {"defect": "O on Te's site"}, "method": {"name": "HSE06 supercell at one k-point, with the atoms held where r²SCAN+rVV10 left them after a search in PBEsol, and corrected for its size", "program": "VASP 6.6.1, with our DFT code for the band gap and the permittivities, and pydefect 0.10.1 for the correction", "known_error": "This sort of defect wasn't checked systematically, but donors' levels deeper than 0.1 eV were 0.3 eV from measured ones on average, and anion vacancies' 0.5 eV."}, "notes": ["Charges from +2 to −2 were calculated, in a supercell of 50 atoms whose images lie 10.3 Å apart. There, at one mean-value k-point, away from Γ, VASP relaxed 16 defect structures with PBEsol, and then, with r²SCAN+rVV10, the best at each charge that the defect held. A relaxation stops, often at its first step in the second functional, once it is predicted to gain under 4 meV more in the first or 8 meV in the second, and that gain is counted. One that runs out of steps may have up to 50 meV left. The size correction (after Kumagai and Oba) uses a static permittivity of 10 to 34 by axis.", "An electron that might trap itself beside it wasn't sought. Only the nearest neighbours are listed, so longer bonds may be left out.", "The remaining notes are on the crystal's structure and ground state.", "The ground state's two gaps alone don't show whether spin–orbit coupling has inverted the bands.", "Without spin–orbit coupling, the gap in r²SCAN+rVV10 of a compound of Pb, Bi or Po can be far wider than the real one, as it is in PbTe and Bi₂Te₃.", "With spin–orbit coupling a gap in r²SCAN+rVV10 is usually too narrow, unless the bands are inverted, so it needn't be nearer the real one than the gap without."], "caution": "Some of these results are doubtful; see the notes after them.", "structure": {"cell": {"a": 7.294, "c": 7.306}, "sites": [["Bi", "2c", "1/3", "2/3", 0], ["Si", "2e", 0, 0, 0.1584], ["Te", "6k", 0.3265, 0, 0.2725]], "relaxed_in": "r²SCAN+rVV10", "starting_structure": "a calculated one, made by putting other elements into a structure from the Materials Project or the Crystallography Open Database and relaxing it with the learned potential PET-OMat"}, "values": {"host_band_gap_eV": 1.18, "stable_charges": null, "transition_levels": [{"charges": "0/-2", "above_valence_band_eV": null, "below_conduction_band_eV": null}]}, "ground_state": {"method": "r²SCAN+rVV10", "program": "our DFT code", "energy_above_hull_meV_per_atom": 0, "magnetic_order": "none"}, "notes_on_the_results": {"notes": ["VASP then ran HSE06 on two of the defect's structures and on the perfect cell, with the atoms held. Those are the states that were stable in r²SCAN or might become so, and the hybrid hasn't tested any other charge. The valence-band top is the perfect cell's highest level, moved by r²SCAN's step from its k-point to the true top, and the gap of 1.2 eV is HSE06's by our DFT code. These values leave out spin–orbit coupling, which narrows the ground state's gap by 0.71 eV.", "As the Fermi level rises through the gap, the defect's charge seems to go from 0 to −2. (0/−2) isn't settled: at a charge of −1, its hole might trap itself in so polar a crystal, and no distortion that would trap it was calculated. Whatever that state's energy, the charges 0 and −2 cross 0.80 eV above the valence-band top and 0.37 eV below the conduction-band bottom. The charge of 0 may not be stable at all, since the state at a charge of −1 may lie lower. No positive state was found to be stable in the gap.", "Counting from the valence-band top, the study from r²SCAN+rVV10's energies, in the same gap, has (0/−2) unsettled at 0.81 eV.", "At a charge of 0, it has 1 Si at 1.63 Å, where Te had 1 Si at 2.52 Å, and lies 1.1 Å off the site. At a charge of −2, it has 1 Si at 1.61 Å, where Te had 1 Si at 2.52 Å, and lies 1.0 Å off the site, and one Bi atom has moved 1.0 Å towards the defect's site."]}, "run_times": {"this_property": ["Our DFT code, r²SCAN single point, 2 runs (10 atoms): 8 s (4×4×4 k-mesh) and 16 s (5×5×5 k-mesh) on 4 vCPUs (Intel Xeon).", "Our DFT code, r²SCAN single point with band energies, 3 runs (10 atoms, 4×4×4 k-mesh): from 8 s (bands at 10 k-points) to 12 s (bands at 34 k-points) on 4 vCPUs, summing to 29 s.", "Our DFT code, HSE06 single point with band energies (10 atoms, 4×4×4 k-mesh, bands at 2 k-points): 2.0 min on 16 vCPUs (Intel Xeon).", "Our DFT code, r²SCAN DFPT Γ-point phonons, permittivity and Born charges with their ground state (10 atoms, 81 k-points, 375-point k-mesh for the density and further k-points of its own for the field's response): 5.4 min on 4 vCPUs (AMD EPYC).", "pydefect, finite-size charge corrections, 17 runs: 2 to 3 s each on 4 vCPUs, summing to 42 s.", "Its runs, timed or not, include those on the perfect crystal, and the semilocal search for the defect's structures."]}}